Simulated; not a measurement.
{"formula": "Cs2SnI2Cl2", "space_group": "I4/mmm", "property": "dielectric response", "method": {"name": "r²SCAN perturbation theory for the field, and r²SCAN+rVV10 finite displacements for the vibrations, at 0 K", "program": "dft", "known_error": "In our tests against measurements, in r²SCAN, electronic permittivities of main-group and closed-shell compounds were typically 4% too high (65 crystals)."}, "notes": ["The indices and the reflectance, at normal incidence, hold well below the gap and above the vibrations, and the polarisability is by Clausius and Mossotti's relation. A single permittivity is a mean over directions, and the single index and the reflectance follow from the mean electronic permittivity. The principal indices are listed lowest first, and the birefringence is their spread.", "Tensors have x along a and y in the plane of a and b, and a Born tensor is that of the atom at its site's listed position, with a row for each direction of the field.", "The listed frequencies are harmonic, at Γ and transverse, with each degenerate set given once, and a negative one is imaginary. Stability away from Γ wasn't calculated.", "The values leave out spin–orbit coupling.", "The remaining notes are on the crystal's structure and ground state.", "The gap of a halide in r²SCAN+rVV10 is typically 25 to 35% too narrow, by our tests.", "With spin–orbit coupling a gap in r²SCAN+rVV10 is usually too narrow, so it needn't be nearer the real one than the gap without."], "values": {"static_permittivity": null, "electronic_permittivity": 4.07, "ionic_permittivity": null, "refractive_index": 2.02, "principal_refractive_indices": [1.987, 2.031, 2.031], "birefringence": 0.043, "reflectance_below_the_gap": 0.114, "electronic_polarisability_Å3_per_formula_unit": 35.0, "static_permittivity_tensor": null, "electronic_permittivity_tensor": [[4.12, 0, 0], [0, 4.12, 0], [0, 0, 3.95]], "born_charges_e": [{"site": "Cs", "mean": 1.28, "tensor": [[1.29, 0, 0], [0, 1.29, 0], [0, 0, 1.27]]}, {"site": "Sn", "mean": 4.19, "tensor": [[4.39, 0, 0], [0, 4.39, 0], [0, 0, 3.81]]}, {"site": "I", "mean": -1.38, "tensor": [[-0.83, 0, 0], [0, -0.83, 0], [0, 0, -2.49]]}, {"site": "Cl", "mean": -1.99, "tensor": [[-0.66, 0, 0], [0, -4.65, 0], [0, 0, -0.68]]}], "infrared_active_frequencies_cm-1": [-27, 51, 58, 61, 75, 90, 114], "permittivity_that_each_adds": null, "other_optical_frequencies_cm-1": [28, 57, 61, 89, 93], "highest_polar_longitudinal_frequency_cm-1": 188}, "structure": {"cell": {"a": 5.555, "c": 18.804}, "sites": [["Cs", "4e", 0, 0, 0.3711], ["Sn", "2a", 0, 0, 0], ["I", "4e", 0, 0, 0.1681], ["Cl", "4c", 0, 0.5, 0]], "relaxed_in": "r²SCAN+rVV10", "starting_structure": "a calculated one from the Open Quantum Materials Database"}, "ground_state": {"method": "r²SCAN+rVV10", "program": "dft", "energy_above_hull_meV_per_atom": 0, "magnetic_order": "none"}, "notes_on_the_results": {"notes": ["The static permittivity is too unsure to count as a result. A vibration at Γ is imaginary, at 27i cm⁻¹, so in r²SCAN+rVV10 the crystal would distort, unless zero-point motion or heat holds it. The ions' response holds only at a minimum. Moving the atoms along the vibration at 27i cm⁻¹ would lower the space group to Imm2 or Fmm2, or further, depending on how its components are combined. From the electrons and the real vibrations alone, the static permittivity would be 13.9 in the plane of a and b and 9.94 along c, with a mean of 12.6. That leaves out a polar vibration that came out imaginary or at zero, so a real crystal's value may be far higher for a field along that vibration's dipole.", "The lowest optical vibration's kinetic energy is 96% Cl, and the highest one's 54% Cl and 42% Sn.", "The structure's symmetry forbids piezoelectricity."]}, "run_times": {"this_property": ["r²SCAN+rVV10 finite-difference Γ-point phonons with their ground state (7 atoms, 75 k-points): 25 s on 16 vCPUs (AMD EPYC).", "r²SCAN DFPT permittivity and Born charges with their ground state (7 atoms, 75 k-points, 200-point k-mesh for the density and further k-points of its own for the field's response): 26 s on 16 vCPUs (AMD EPYC).", "Together these used 14 vCPU-minutes."]}}